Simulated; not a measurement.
{"formula": "SrCa7Co6Fe2O24", "space_group": "Amm2", "property": "electric field gradients and quadrupole couplings", "method": {"name": "r²SCAN+U (U = 2.3 eV on Co and 2.5 eV on Fe)", "program": "dft", "known_error": "In our tests on 74 crystals, none a known magnet or with a U, 83 quadrupole couplings lay typically 10% from the measured ones, but small ones can be far off, and in four salts with nearly degenerate d orbitals Fe's Mössbauer splittings were mostly 1.6 to 3 times too large."}, "notes": ["The gradients are for atoms at rest. Vzz is the tensor's principal value of largest size. A coupling is the size of eQVzz/h, for the isotope's tabulated quadrupole moment Q (Stone, IAEA, INDC(NDS)-0833, 2021). A site's number counts its element's sites in the structure's order.", "The remaining notes are on the crystal's structure and ground state.", "r²SCAN+U can choose the wrong magnetic order, or give one to a crystal that really has none."], "caution": "Some of these results are doubtful; see the notes after them.", "values": {"sites": {"Sr": {"Vzz_1e21_V_per_m2": 2.81, "asymmetry": 0.97, "isotope": "87Sr", "quadrupole_coupling_size_MHz": 20.7, "highest_NQR_line_MHz": 3.17}, "Ca1": {"Vzz_1e21_V_per_m2": -1.69, "asymmetry": 0.87, "isotope": "43Ca", "quadrupole_coupling_size_MHz": 1.67, "highest_NQR_line_MHz": 0.329}, "Ca2": {"Vzz_1e21_V_per_m2": -1.81, "asymmetry": 0.72, "isotope": "43Ca", "quadrupole_coupling_size_MHz": 1.79, "highest_NQR_line_MHz": 0.363}, "Ca3": {"Vzz_1e21_V_per_m2": -1.44, "asymmetry": 0.53, "isotope": "43Ca", "quadrupole_coupling_size_MHz": 1.42, "highest_NQR_line_MHz": 0.295}, "Ca4": {"Vzz_1e21_V_per_m2": -2.3, "asymmetry": 0.31, "isotope": "43Ca", "quadrupole_coupling_size_MHz": 2.27, "highest_NQR_line_MHz": 0.481}, "Ca5": {"Vzz_1e21_V_per_m2": -2.6, "asymmetry": 0.27, "isotope": "43Ca", "quadrupole_coupling_size_MHz": 2.56, "highest_NQR_line_MHz": 0.545}, "Co1": {"Vzz_1e21_V_per_m2": 13.4, "asymmetry": 0.01, "Vzz_axis": "towards a neighbouring O", "isotope": "59Co", "quadrupole_coupling_size_MHz": 137, "highest_NQR_line_MHz": 29.3}, "Co2": {"Vzz_1e21_V_per_m2": 14.1, "asymmetry": 0.12, "Vzz_axis": "towards a neighbouring O", "isotope": "59Co", "quadrupole_coupling_size_MHz": 143, "highest_NQR_line_MHz": 30.7}, "Fe": {"Vzz_1e21_V_per_m2": 1.62, "asymmetry": 0.09}, "O1": {"Vzz_1e21_V_per_m2": 13.0, "asymmetry": 0.01, "isotope": "17O", "quadrupole_coupling_size_MHz": 8.07, "highest_NQR_line_MHz": 2.42}, "O2": {"Vzz_1e21_V_per_m2": 7.1, "asymmetry": 0.19, "isotope": "17O", "quadrupole_coupling_size_MHz": 4.4, "highest_NQR_line_MHz": 1.31}, "O3": {"Vzz_1e21_V_per_m2": 13.3, "asymmetry": 0.05, "isotope": "17O", "quadrupole_coupling_size_MHz": 8.23, "highest_NQR_line_MHz": 2.47}, "O4": {"Vzz_1e21_V_per_m2": 6.96, "asymmetry": 0.13, "isotope": "17O", "quadrupole_coupling_size_MHz": 4.31, "highest_NQR_line_MHz": 1.29}, "O5": {"Vzz_1e21_V_per_m2": 15.2, "asymmetry": 0.08, "isotope": "17O", "quadrupole_coupling_size_MHz": 9.39, "highest_NQR_line_MHz": 2.81}, "O6": {"Vzz_1e21_V_per_m2": 15.2, "asymmetry": 0.09, "isotope": "17O", "quadrupole_coupling_size_MHz": 9.39, "highest_NQR_line_MHz": 2.81}, "O7": {"Vzz_1e21_V_per_m2": 14.1, "asymmetry": 0.09, "isotope": "17O", "quadrupole_coupling_size_MHz": 8.72, "highest_NQR_line_MHz": 2.61}, "O8": {"Vzz_1e21_V_per_m2": 11.0, "asymmetry": 0.05, "isotope": "17O", "quadrupole_coupling_size_MHz": 6.83, "highest_NQR_line_MHz": 2.05}, "O9": {"Vzz_1e21_V_per_m2": 10.6, "asymmetry": 0.05, "isotope": "17O", "quadrupole_coupling_size_MHz": 6.59, "highest_NQR_line_MHz": 1.98}, "O10": {"Vzz_1e21_V_per_m2": 14.0, "asymmetry": 0.08, "isotope": "17O", "quadrupole_coupling_size_MHz": 8.66, "highest_NQR_line_MHz": 2.6}}}, "structure": {"cell": {"a": 7.472, "b": 10.606, "c": 10.806}, "sites": [["Sr", "2a", 0, 0, -0.0032], ["Ca", "2a", 0, 0, 0.4987], ["Ca", "2b", 0.5, 0, -0.0016], ["Ca", "2b", 0.5, 0, 0.4962], ["Ca", "4d", 0, 0.2476, 0.2416], ["Ca", "4e", 0.5, 0.2445, 0.2534], ["Co", "4c", 0.2518, 0, 0.7469], ["Co", "8f", 0.2512, 0.2487, 0.4979], ["Fe", "4c", 0.2507, 0, 0.2493], ["O", "2a", 0, 0, 0.2847], ["O", "2a", 0, 0, 0.7682], ["O", "2b", 0.5, 0, 0.2117], ["O", "2b", 0.5, 0, 0.7172], ["O", "4d", 0, 0.2467, 0.4554], ["O", "4e", 0.5, 0.2505, 0.5399], ["O", "8f", 0.2941, 0.1217, 0.3718], ["O", "8f", 0.2115, 0.1293, 0.6133], ["O", "8f", 0.2882, 0.1294, 0.8823], ["O", "8f", 0.2145, 0.1259, 0.1305]], "relaxed_in": "r²SCAN+U (U = 2.3 eV on Co and 2.5 eV on Fe)", "starting_structure": "a calculated one from the Materials Project"}, "ground_state": {"method": "r²SCAN+U", "program": "dft", "energy_above_hull_meV_per_atom": 94, "magnetic_order": "ferrimagnetic", "kind_of_order_is_decided_in_this_method": false}, "notes_on_the_results": {"notes": ["By Löwdin's projections, Co1's d orbitals hold 6.91 electrons, and dxy + dx²−y² − (dxz + dyz)/2 − dz² is +0.63, with z along the axis of Vzz; Co2's d orbitals hold 6.92 electrons, and dxy + dx²−y² − (dxz + dyz)/2 − dz² is +0.63, with z along the axis of Vzz. These counts move charge from anions to cations, so they compare only between sites with like neighbours, and to about 0.03 electron. A positive imbalance makes Vzz more positive, but uneven p orbitals, which aren't counted, often outweigh it.", "At Sr, Ca1, Ca2, Ca3, Ca4, Ca5, Fe, O1, O2, O3, O4, O5, O6, O7, O8, O9 and O10, a coarser mesh of k-points may change the gradient by up to a quarter, or by 0.04 × 10²¹ V/m² where it is small.", "The gradients are those of the magnetic state, whose order, uneven filling of the orbitals or slight distortion can give a site a gradient or an asymmetry that the structure's symmetry forbids. Where it makes a site's atoms differ, the largest is given. Vzz runs from +10.3 to +13.4 at Co1, from +12.6 to +14.1 at Co2, from +1.10 to +1.62 at Fe, from +10.4 to +11.0 at O8 and from +10.1 to +10.6 at O9. An NQR line leaves out the hyperfine field of that order, which would split it.", "Where the asymmetry is near 1, Vzz's sign and axis say little.", "The remaining notes are on the crystal's structure and ground state.", "The crystal's relaxation moved far from the starting structure.", "In its magnetic order, a distortion shifts atoms by up to 0.02 Å, which is averaged out in the structure that is given.", "The electrons with a U may settle in several states, and this is the lowest that a search found in this cell.", "The crystal comes out as a metal with its U, which suits insulators: a U favours moments, and an order of charges or orbitals that would open a gap can be missed."]}, "run_times": {"this_property": ["r²SCAN+U single point with electric field gradients, 2 runs (40 atoms, spin-polarised): 7.8 min (128 k-points) and 17 min (250 k-points) on 16 vCPUs (Intel Xeon).", "r²SCAN+U single point (40 atoms, 200 k-points, spin-polarised): 10 min on 16 vCPUs (Intel Xeon).", "Together these used 9.3 vCPU-hours."]}}